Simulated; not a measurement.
{"formula": "Rb2S", "space_group": "Fm-3m", "property": "phonon spectrum", "method": {"name": "harmonic phonons by finite displacements in r²SCAN+rVV10", "program": "The DFT code for the forces and phonopy 4.13 for the interpolation, with our own scripts for the force constants and sums", "known_error": "In our tests of r²SCAN on insulators without moments, the highest optical frequency at Γ, without any longitudinal shift, was typically 1.3% from the measured one (91 crystals) and the entropy at 298 K 1.2% (62), with nine in ten within about 6 and 4%, but one soft polar mode was 30% too low."}, "notes": ["The force constants are from frozen waves at 8 distinct wavevectors, on a superlattice that is at least 21 Å across.", "The LO–TO splitting is from Born charges and ε∞ found by perturbation theory with r²SCAN.", "The optical frequencies at Γ are without the shift of the longitudinal modes.", "The sums over the modes are given whether or not the crystal survives to each temperature, and leave out anharmonicity and thermal expansion.", "An instability between the calculated wavevectors could be missed, as could a weak one to a uniform strain.", "The Debye temperature is that of a Debye spectrum with the same mean frequency, and can lie far from the usual one, which rests on the sound waves.", "The dispersion's lines are in the reciprocal axes of the conventional cell, and run from Γ up to the wave that doubles the primitive cell. A point with * is interpolated, which is least sure for the lowest branches, and can make a real mode imaginary. At ζ = 0 the longitudinal modes have their shift for that direction.", "The remaining notes are on the crystal's structure and ground state.", "The gap in r²SCAN+rVV10 is typically 20 to 30% too narrow, by our tests."], "structure": {"cell": {"a": 7.707}, "sites": [["Rb", "8c", 0.25, 0.25, 0.25], ["S", "4a", 0, 0, 0]], "relaxed_in": "r²SCAN+rVV10", "starting_structure": "a measured one from the Crystallography Open Database"}, "values": {"has_imaginary_modes": false, "highest_frequency_cm-1": 212, "optical_frequencies_at_gamma_cm-1": [84, 84, 84, 155, 155, 155], "highest_longitudinal_frequency_at_gamma_cm-1": 212, "frequencies_at_zone_boundary_cm-1": {"L": [45, 45, 76, 76, 84, 90, 151, 151, 182], "X": [53, 59, 59, 72, 72, 105, 150, 150, 186]}, "dispersion_cm-1": {"(ζ, 0, 0)": {"ζ = 0": [0, 0, 0, 84, 84, 84, 155, 155, 212], "ζ = 1/4*": [16, 16, 35, 80, 84, 84, 154, 154, 209], "ζ = 1/2": [33, 33, 67, 71, 83, 83, 152, 152, 202], "ζ = 3/4*": [49, 49, 59, 78, 78, 93, 151, 151, 192], "ζ = 1": [53, 59, 59, 72, 72, 105, 150, 150, 186]}, "(ζ, ζ, 0)": {"ζ = 0": [0, 0, 0, 84, 84, 84, 155, 155, 212], "ζ = 1/4*": [24, 27, 46, 80, 81, 86, 153, 154, 204], "ζ = 1/2": [48, 50, 72, 73, 80, 91, 151, 158, 183], "ζ = 3/4*": [54, 63, 64, 66, 87, 99, 150, 159, 176], "ζ = 1": [53, 59, 59, 72, 72, 105, 150, 150, 186]}, "(ζ, ζ, ζ)": {"ζ = 0": [0, 0, 0, 84, 84, 84, 155, 155, 212], "ζ = 1/8*": [15, 15, 29, 83, 83, 84, 154, 154, 209], "ζ = 1/4": [30, 30, 56, 81, 81, 84, 153, 153, 199], "ζ = 3/8*": [41, 41, 78, 78, 79, 84, 151, 151, 188], "ζ = 1/2": [45, 45, 76, 76, 84, 90, 151, 151, 182]}}, "density_of_states": {"bin_width_cm-1": 20, "percent_of_modes": [1, 4, 19, 22, 20, 1, 0, 20, 6, 6, 1]}, "mean_frequency_cm-1": 100, "mean_frequency_by_element_cm-1": {"Rb": 74, "S": 153}, "debye_temperature_of_the_mean_frequency_K": 192, "widest_gap_cm-1": 45, "branch_groups": [{"branches": 6, "range_cm-1": [0, 105], "kinetic_energy_percent": {"Rb": 94}}, {"branches": 3, "range_cm-1": [150, 212], "kinetic_energy_percent": {"S": 89, "Rb": 11}}], "zero_point_energy_meV_per_atom": 18.6, "vibrational_free_energy_meV_per_atom": {"50 K": 17, "100 K": 9, "200 K": -22, "298 K": -65, "600 K": -240, "1000 K": -533}, "vibrational_entropy_J_per_K_mol_atoms": {"50 K": 9.2, "100 K": 21.4, "200 K": 36.9, "298 K": 46.5, "600 K": 63.8, "1000 K": 76.4}, "isochoric_heat_capacity_J_per_K_mol_atoms": {"50 K": 13.8, "100 K": 20.6, "200 K": 23.7, "298 K": 24.4, "600 K": 24.8, "1000 K": 24.9}, "isochoric_specific_heat_at_298_K_J_per_g_K": 0.36, "mean_on_site_force_constant_N_per_m": {"Rb": 31, "S": 47}, "rms_displacement_along_one_axis_at_298_K_Å": {"Rb": 0.161, "S": 0.149}, "rms_displacement_along_one_axis_at_0_K_Å": {"Rb": 0.056, "S": 0.064}}, "measured": ["Measured: standard entropy 44.67 J/(K·mol of atoms).", "Measured: standard entropy 134 J/(mol K), or 44.7 J/(K·mol of atoms) (cubic, 298 K).", "Measured: standard entropy 134 J/(mol K) (cubic, 298 K)."], "ground_state": {"method": "r²SCAN+rVV10", "program": "dft", "energy_above_hull_meV_per_atom": 0, "magnetic_order": "none"}, "notes_on_the_results": {"notes": ["The zone's boundary is listed only where a wave doubles the cell. The softest mode there has 83% of its kinetic energy on Rb and 17% on S, and moves the atoms mostly across the wavevector."]}, "run_times": {"this_property": ["r²SCAN+rVV10 single point, 6 runs: from 6 s (3 atoms, 256 k-points) to 17 s (6 atoms, 128 k-points) on 4 vCPUs (AMD EPYC), summing to 79 s.", "r²SCAN+rVV10 single point, 9 runs (12 atoms, 64 k-points): 10 to 12 s each on 16 vCPUs (AMD EPYC), summing to 98 s.", "r²SCAN DFPT permittivity and Born charges with their ground state (3 atoms, 5×5×5 k-mesh, further k-points of its own for the field's response): 10 s on 4 vCPUs (AMD EPYC).", "phonopy, phonon spectrum and thermal properties from given force constants (3 atoms): 2 s on 4 vCPUs (AMD EPYC).", "phonopy, phonon density of states from given force constants (3 atoms): 3 s on 4 vCPUs (AMD EPYC).", "phonopy, phonon dispersion from given force constants (3 atoms): 2 s on 4 vCPUs (AMD EPYC).", "Together these used 33 vCPU-minutes."]}}